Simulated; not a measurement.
{"formula": "CaSc3In4", "space_group": "R-3m", "property": "orbital make-up of the electronic states", "method": {"name": "r²SCAN, with Löwdin's projections of the states", "program": "our DFT code", "known_error": "In our tests on 61 crystals, our DFT code and VASP agreed within 0.05 eV on a centre and 1 point on a share nine times in ten, but another choice of orbitals often changes a share by 10 to 60% of itself, and typically moves a centre by 0.1 eV, or by 0.3 for an early metal's d and 0.7 for a metal's p."}, "notes": ["Our DFT code projects the states on free atoms' orbitals, made orthogonal by Löwdin's method, and our own script averages over energy, so counts and shares are approximate.", "A shell's centre is the mean energy of the middle 80% of its filled states, over all its element's atoms, and its marks are the means around their 10% and 90% points. Its count includes its share of the bonds, so a formally empty shell has one too.", "Energies are from the Fermi level, and states are counted down to −17 eV. A shell may have gaps between its marks, so its centre is a mean and needn't be a level. Weight in a distant band can pull a mark far out, and the centre too.", "Densities of states are of both spins, and are converged to about 5%, except beside narrow peaks and in dips. Those at the Fermi level are averaged over about 0.1 eV, so beside a steep edge they take in its tail.", "The rest of the states lies in shells that aren't named, such as most elements' outer s, or in no orbital, as between the atoms. Most metals' empty p shells aren't projected on, so their neighbours' counts and shares take in part of that weight.", "The empty d shell of Ca is projected on for the shares, and not for the counts.", "The d shells of Ca and Sc are wide enough to take in part of the neighbours' states, so their weight in the filled states and at the Fermi level can be too high.", "These states are calculated without spin–orbit coupling, which would split In 5p."], "structure": {"cell": {"a": 5.112, "c": 25.058}, "sites": [["Ca", "3a", 0, 0, 0], ["Sc", "3b", 0, 0, 0.5], ["Sc", "6c", 0, 0, 0.2498], ["In", "6c", 0, 0, 0.1271], ["In", "6c", 0, 0, 0.3772]], "relaxed_in": "r²SCAN", "starting_structure": "a calculated one from the Alexandria database"}, "values": {"filled_shells": {"Sc 3d": {"electrons_per_atom": 1.9, "centre_eV": -1.66, "lower_mark_eV": -5.1, "upper_mark_eV": -0.2}, "In 5s": {"electrons_per_atom": 1.3, "centre_eV": -5.93, "lower_mark_eV": -7.7, "upper_mark_eV": -2.8}, "In 5p": {"electrons_per_atom": 2.5, "centre_eV": -2.48, "lower_mark_eV": -5.9, "upper_mark_eV": -0.8}}, "states_at_the_fermi_level_per_eV_per_atom": 0.66, "mean_states_per_eV_per_atom_in_ranges_from_the_fermi_level": {"−1.5 to 0 eV": 0.5, "−0.3 to 0 eV": 0.5, "0 to 0.3 eV": 0.66, "0 to 1.5 eV": 1.21}, "shares_at_the_fermi_level_percent": {"Sc 3d": 65, "In 5p": 17, "Ca 3d": 10, "In 5s": 3, "the rest": 6}, "states_at_the_fermi_level_per_eV_per_atom_of_its_element": {"Ca 3d": 0.52, "Sc 3d": 1.14, "In 5s": 0.037, "In 5p": 0.22}}, "ground_state": {"method": "r²SCAN", "program": "our DFT code", "energy_above_hull_meV_per_atom": 76, "magnetic_order": "none"}, "notes_on_the_results": {"notes": ["Within 1.5 eV of the Fermi level the density of states, per eV and atom and averaged over about 0.1 eV, is highest (2.09) at +0.95 eV. It stays above half of that from +0.63 to +1.23 eV. Within 1.5 eV of the Fermi level it is lowest (0.45) at −0.95 eV."]}, "run_times": {"this_property": ["Our DFT code, r²SCAN single point with density of states, 2 runs (8 atoms, 8×8×8 k-mesh, 15×15×15 k-mesh for the density of states): 25 to 26 s each on 16 vCPUs (AMD EPYC).", "Of these, the runs added for the analysis of the shells (methods run: r²SCAN) used 6.7 vCPU-minutes.", "Of these, the runs added for the analysis of the Fermi level (methods run: r²SCAN) used 6.9 vCPU-minutes.", "A calculation may also rest on runs that weren't added for it."]}}